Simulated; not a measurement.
{"material": "amorphous Sm₀.₇Ba₀.₃O₁.₃₅ on GaN", "family": "amorphous insulators on GaN and silicon carbide", "design": {"channel": "GaN", "host": "Sm", "guest": "Ba", "share": 0.3, "nitrogen": 0}, "what": "one periodic stack of amorphous Sm₀.₇Ba₀.₃O₁.₃₅ and GaN(0001), with two interfaces", "formula": "Ba12Ga120Sm28H18N120O63", "method": "Quenched from the melt with the learned potential PET-MAD, and partly relaxed in r²SCAN (our DFT code) with the channel's inner planes held. The barriers use this stack's line-up, HSE06 edges for the channel, and dielectric-dependent PBE0 edges for the vibrating glass. The channel is two mirrored halves, whose backs are capped with hydrogen and face each other across a gap.", "check_against_measurements": {"summary": "Barriers for holes were compared with 18 photoemission values from three groups, mostly of simple oxides on GaN. A change of insulator within one group's values was 0.63 eV off, against 1.03 eV for predicting no change, but among the metal oxides alone it was hardly better than predicting no change. Barriers for electrons failed the same check (1.6 eV off, no better than no change), and oxynitrides, the interface's own dipole and the other properties are unchecked.", "properties": {"barrier for holes": {"bar": "missed, with an error in a change of 0.63 eV, where 0.5 was allowed and predicting no change gives 1.03", "least_change_taken_as_resolved": "0.65 eV"}}, "failed": {"barrier for electrons": "an error in a change of 1.63 eV, against a bar of 0.50 and 1.60 for predicting no change"}}, "known_limit": "Against 12 measured cases on GaN and SiC, ten of this method's conduction edges were within about 0.8 eV, as often high as low. MgO's was about 3 eV too low, and that of an oxide of Al and Ti 1.5 eV too high. So a change in the barrier for electrons between insulators was no better than predicting none. Where our DFT code holds a lanthanide's 4f shell in the core, it uses pslibrary's PAW files with an added f projector. That projector was set by agreement with VASP, so a repeat in VASP isn't wholly independent.", "caveats": ["The learned potential treated Sm as Y. DFT has Sm with its 4f shell in the core, so the edges leave out any 4f levels.", "By our own rule, a cell is partly crystallised if its cations' strongest Bragg peak is over half a perfect crystal's. Glassy ones have 0.15 to 0.4 of it, and some lie between.", "The hybrid's gaps of these glasses can miss those of real films by about 2 eV either way. Silica's is 9.9 eV against a measured 8.9 (Afanas'ev and Stesmans, 2000), and MgO's barriers on GaN are 2.3 eV for holes and 0.1 for electrons, against a measured 1.2 and 2.8 (Supardan and colleagues, 2019)."], "quench_ps": 13.8, "partly_crystallised": false, "strongest_bragg_peak_of_the_cations": 0.396, "barriers_ev": {"electrons": 0.8, "holes": 0.654}, "r2scan_gap_at_one_k_point_ev": 2.149, "largest_force_left_ev_angstrom": 0.167, "structure_from_learned_potential": {"lattice_angstrom": [[9.567, 5.524, 0.0], [-9.567, 5.524, 0.0], [0.0, 0.0, 49.088]], "sites_fractional": [["Ga", 0.9972, 0.5028, 0.5746], ["Ga", 0.1661, 0.8367, 0.5731], ["Ga", 0.9999, 0.0016, 0.5722], ["Ga", 0.1635, 0.3349, 0.5613], ["Ga", 0.3307, 0.667, 0.5736], ["Ga", 0.3342, 0.1748, 0.5711], ["Ga", 0.5017, 0.5034, 0.5709], ["Ga", 0.6682, 0.835, 0.5721], ["Ga", 0.503, 0.0018, 0.5713], ["Ga", 0.662, 0.3349, 0.5717], ["Ga", 0.832, 0.6688, 0.5743], ["Ga", 0.8382, 0.1712, 0.5711], ["N", 0.1648, 0.6683, 0.5602], ["N", 0.3334, 0.0034, 0.5593], ["N", 0.1641, 0.1672, 0.5573], ["N", 0.3324, 0.5032, 0.5581], ["N", 0.4981, 0.831, 0.5591], ["N", 0.4998, 0.3369, 0.5573], ["N", 0.6691, 0.6702, 0.5586], ["N", 0.834, 0.0025, 0.5584], ["N", 0.6694, 0.1703, 0.5588], ["N", 0.8324, 0.5026, 0.5598], ["N", 0.999, 0.8336, 0.5594], ["N", 0.9995, 0.3411, 0.5573], ["Ga", 0.1662, 0.6667, 0.5198], ["Ga", 0.3331, 0.9996, 0.5192], ["Ga", 0.1662, 0.1637, 0.5174], ["Ga", 0.3364, 0.5036, 0.5177], ["Ga", 0.5, 0.8329, 0.5192], ["Ga", 0.5004, 0.3337, 0.5183], ["Ga", 0.6684, 0.6678, 0.519], ["Ga", 0.8333, 0.9999, 0.5189], ["Ga", 0.6666, 0.1672, 0.5189], ["Ga", 0.8334, 0.501, 0.5197], ["Ga", 0.9995, 0.8324, 0.5194], ["Ga", 0.9968, 0.3346, 0.5174], ["N", 0.0, 0.5, 0.5056], ["N", 0.1667, 0.8333, 0.5056], ["N", 0.0, 0.0, 0.5056], ["N", 0.1667, 0.3333, 0.5056], ["N", 0.3333, 0.6667, 0.5056], ["N", 0.3333, 0.1667, 0.5056], ["N", 0.5, 0.5, 0.5056], ["N", 0.6667, 0.8333, 0.5056], ["N", 0.5, 0.0, 0.5056], ["N", 0.6667, 0.3333, 0.5056], ["N", 0.8333, 0.6667, 0.5056], ["N", 0.8333, 0.1667, 0.5056], ["Ga", 0.0, 0.5, 0.4658], ["Ga", 0.1667, 0.8333, 0.4658], ["Ga", 0.0, 0.0, 0.4658], ["Ga", 0.1667, 0.3333, 0.4658], ["Ga", 0.3333, 0.6667, 0.4658], ["Ga", 0.3333, 0.1667, 0.4658], ["Ga", 0.5, 0.5, 0.4658], ["Ga", 0.6667, 0.8333, 0.4658], ["Ga", 0.5, 0.0, 0.4658], ["Ga", 0.6667, 0.3333, 0.4658], ["Ga", 0.8333, 0.6667, 0.4658], ["Ga", 0.8333, 0.1667, 0.4658], ["N", 0.1667, 0.6667, 0.4527], ["N", 0.3333, 1.0, 0.4527], ["N", 0.1667, 0.1667, 0.4527], ["N", 0.3333, 0.5, 0.4527], ["N", 0.5, 0.8333, 0.4527], ["N", 0.5, 0.3333, 0.4527], ["N", 0.6667, 0.6667, 0.4527], ["N", 0.8333, 1.0, 0.4527], ["N", 0.6667, 0.1667, 0.4527], ["N", 0.8333, 0.5, 0.4527], ["N", 0.0, 0.8333, 0.4527], ["N", 1.0, 0.3333, 0.4527], ["Ga", 0.1667, 0.6667, 0.4128], ["Ga", 0.3333, 1.0, 0.4128], ["Ga", 0.1667, 0.1667, 0.4128], ["Ga", 0.3333, 0.5, 0.4128], ["Ga", 0.5, 0.8333, 0.4128], ["Ga", 0.5, 0.3333, 0.4128], ["Ga", 0.6667, 0.6667, 0.4128], ["Ga", 0.8333, 1.0, 0.4128], ["Ga", 0.6667, 0.1667, 0.4128], ["Ga", 0.8333, 0.5, 0.4128], ["Ga", 0.0, 0.8333, 0.4128], ["Ga", 1.0, 0.3333, 0.4128], ["N", 0.0, 0.5, 0.3998], ["N", 0.1667, 0.8333, 0.3998], ["N", 0.0, 0.0, 0.3998], ["N", 0.1667, 0.3333, 0.3998], ["N", 0.3333, 0.6667, 0.3998], ["N", 0.3333, 0.1667, 0.3998], ["N", 0.5, 0.5, 0.3998], ["N", 0.6667, 0.8333, 0.3998], ["N", 0.5, 0.0, 0.3998], ["N", 0.6667, 0.3333, 0.3998], ["N", 0.8333, 0.6667, 0.3998], ["N", 0.8333, 0.1667, 0.3998], ["Ga", 0.0, 0.5, 0.3599], ["Ga", 0.1667, 0.8333, 0.3599], ["Ga", 0.0, 0.0, 0.3599], ["Ga", 0.1667, 0.3333, 0.3599], ["Ga", 0.3333, 0.6667, 0.3599], ["Ga", 0.3333, 0.1667, 0.3599], ["Ga", 0.5, 0.5, 0.3599], ["Ga", 0.6667, 0.8333, 0.3599], ["Ga", 0.5, 0.0, 0.3599], ["Ga", 0.6667, 0.3333, 0.3599], ["Ga", 0.8333, 0.6667, 0.3599], ["Ga", 0.8333, 0.1667, 0.3599], ["N", 0.1667, 0.6667, 0.3469], ["N", 0.3333, 1.0, 0.3469], ["N", 0.1667, 0.1667, 0.3469], ["N", 0.3333, 0.5, 0.3469], ["N", 0.5, 0.8333, 0.3469], ["N", 0.5, 0.3333, 0.3469], ["N", 0.6667, 0.6667, 0.3469], ["N", 0.8333, 1.0, 0.3469], ["N", 0.6667, 0.1667, 0.3469], ["N", 0.8333, 0.5, 0.3469], ["N", 0.0, 0.8333, 0.3469], ["N", 1.0, 0.3333, 0.3469], ["H", 0.3333, 1.0, 0.3261], ["H", 0.1667, 0.1667, 0.3261], ["H", 0.3333, 0.5, 0.3261], ["H", 0.5, 0.8333, 0.3261], ["H", 0.6667, 0.6667, 0.3261], ["H", 0.6667, 0.1667, 0.3261], ["H", 0.8333, 0.5, 0.3261], ["H", 0.0, 0.8333, 0.3261], ["H", 1.0, 0.3333, 0.3261], ["Ga", 0.0094, 0.5114, 0.9952], ["Ga", 0.167, 0.8437, 0.0021], ["Ga", 0.0058, 0.004, 0.001], ["Ga", 0.1691, 0.3314, 0.9995], ["Ga", 0.3379, 0.6695, 0.9984], ["Ga", 0.3412, 0.1705, 0.0016], ["Ga", 0.5031, 0.5009, 0.0071], ["Ga", 0.6724, 0.8382, 0.9998], ["Ga", 0.496, 0.992, 0.9983], ["Ga", 0.6784, 0.3384, 0.9997], ["Ga", 0.8374, 0.6676, 0.998], ["Ga", 0.8362, 0.1687, 0.0064], ["N", 0.1717, 0.6722, 0.0121], ["N", 0.341, 0.0048, 0.0143], ["N", 0.1732, 0.1698, 0.0141], ["N", 0.3349, 0.5013, 0.013], ["N", 0.5036, 0.8327, 0.0129], ["N", 0.5117, 0.3385, 0.0142], ["N", 0.671, 0.6693, 0.0127], ["N", 0.837, 0.0031, 0.0144], ["N", 0.6646, 0.1627, 0.0125], ["N", 0.8435, 0.5057, 0.0122], ["N", 0.9946, 0.833, 0.0142], ["N", 0.0035, 0.3402, 0.0115], ["Ga", 0.1668, 0.6669, 0.052], ["Ga", 0.3346, 0.0003, 0.0534], ["Ga", 0.1674, 0.1668, 0.0532], ["Ga", 0.3321, 0.5007, 0.0534], ["Ga", 0.5, 0.8333, 0.0525], ["Ga", 0.5014, 0.3325, 0.054], ["Ga", 0.6696, 0.6688, 0.0533], ["Ga", 0.8339, 0.9991, 0.0539], ["Ga", 0.6642, 0.1654, 0.0531], ["Ga", 0.8359, 0.5016, 0.052], ["Ga", 0.9989, 0.8328, 0.0532], ["Ga", 0.002, 0.3368, 0.0527], ["N", 0.0, 0.5, 0.0659], ["N", 0.1667, 0.8333, 0.0659], ["N", 0.0, 0.0, 0.0659], ["N", 0.1667, 0.3333, 0.0659], ["N", 0.3333, 0.6667, 0.0659], ["N", 0.3333, 0.1667, 0.0659], ["N", 0.5, 0.5, 0.0659], ["N", 0.6667, 0.8333, 0.0659], ["N", 0.5, 0.0, 0.0659], ["N", 0.6667, 0.3333, 0.0659], ["N", 0.8333, 0.6667, 0.0659], ["N", 0.8333, 0.1667, 0.0659], ["Ga", 0.0, 0.5, 0.1058], ["Ga", 0.1667, 0.8333, 0.1058], ["Ga", 0.0, 0.0, 0.1058], ["Ga", 0.1667, 0.3333, 0.1058], ["Ga", 0.3333, 0.6667, 0.1058], ["Ga", 0.3333, 0.1667, 0.1058], ["Ga", 0.5, 0.5, 0.1058], ["Ga", 0.6667, 0.8333, 0.1058], ["Ga", 0.5, 0.0, 0.1058], ["Ga", 0.6667, 0.3333, 0.1058], ["Ga", 0.8333, 0.6667, 0.1058], ["Ga", 0.8333, 0.1667, 0.1058], ["N", 0.1667, 0.6667, 0.1189], ["N", 0.3333, 1.0, 0.1189], ["N", 0.1667, 0.1667, 0.1189], ["N", 0.3333, 0.5, 0.1189], ["N", 0.5, 0.8333, 0.1189], ["N", 0.5, 0.3333, 0.1189], ["N", 0.6667, 0.6667, 0.1189], ["N", 0.8333, 1.0, 0.1189], ["N", 0.6667, 0.1667, 0.1189], ["N", 0.8333, 0.5, 0.1189], ["N", 0.0, 0.8333, 0.1189], ["N", 1.0, 0.3333, 0.1189], ["Ga", 0.1667, 0.6667, 0.1587], ["Ga", 0.3333, 1.0, 0.1587], ["Ga", 0.1667, 0.1667, 0.1587], ["Ga", 0.3333, 0.5, 0.1587], ["Ga", 0.5, 0.8333, 0.1587], ["Ga", 0.5, 0.3333, 0.1587], ["Ga", 0.6667, 0.6667, 0.1587], ["Ga", 0.8333, 1.0, 0.1587], ["Ga", 0.6667, 0.1667, 0.1587], ["Ga", 0.8333, 0.5, 0.1587], ["Ga", 0.0, 0.8333, 0.1587], ["Ga", 1.0, 0.3333, 0.1587], ["N", 0.0, 0.5, 0.1718], ["N", 0.1667, 0.8333, 0.1718], ["N", 0.0, 0.0, 0.1718], ["N", 0.1667, 0.3333, 0.1718], ["N", 0.3333, 0.6667, 0.1718], ["N", 0.3333, 0.1667, 0.1718], ["N", 0.5, 0.5, 0.1718], ["N", 0.6667, 0.8333, 0.1718], ["N", 0.5, 0.0, 0.1718], ["N", 0.6667, 0.3333, 0.1718], ["N", 0.8333, 0.6667, 0.1718], ["N", 0.8333, 0.1667, 0.1718], ["Ga", 0.0, 0.5, 0.2116], ["Ga", 0.1667, 0.8333, 0.2116], ["Ga", 0.0, 0.0, 0.2116], ["Ga", 0.1667, 0.3333, 0.2116], ["Ga", 0.3333, 0.6667, 0.2116], ["Ga", 0.3333, 0.1667, 0.2116], ["Ga", 0.5, 0.5, 0.2116], ["Ga", 0.6667, 0.8333, 0.2116], ["Ga", 0.5, 0.0, 0.2116], ["Ga", 0.6667, 0.3333, 0.2116], ["Ga", 0.8333, 0.6667, 0.2116], ["Ga", 0.8333, 0.1667, 0.2116], ["N", 0.1667, 0.6667, 0.2247], ["N", 0.3333, 1.0, 0.2247], ["N", 0.1667, 0.1667, 0.2247], ["N", 0.3333, 0.5, 0.2247], ["N", 0.5, 0.8333, 0.2247], ["N", 0.5, 0.3333, 0.2247], ["N", 0.6667, 0.6667, 0.2247], ["N", 0.8333, 1.0, 0.2247], ["N", 0.6667, 0.1667, 0.2247], ["N", 0.8333, 0.5, 0.2247], ["N", 0.0, 0.8333, 0.2247], ["N", 1.0, 0.3333, 0.2247], ["H", 0.3333, 1.0, 0.2455], ["H", 0.1667, 0.1667, 0.2455], ["H", 0.3333, 0.5, 0.2455], ["H", 0.5, 0.8333, 0.2455], ["H", 0.6667, 0.6667, 0.2455], ["H", 0.6667, 0.1667, 0.2455], ["H", 0.8333, 0.5, 0.2455], ["H", 0.0, 0.8333, 0.2455], ["H", 1.0, 0.3333, 0.2455], ["O", 0.6248, 0.7747, 0.8526], ["Sm", 0.5457, 0.1239, 0.8179], ["Sm", 0.5156, 0.1688, 0.9413], ["O", 0.1745, 0.3321, 0.9629], ["Ba", 0.936, 0.5059, 0.7012], ["Ba", 0.0093, 0.9853, 0.8172], ["O", 0.9226, 0.1474, 0.855], ["Ba", 0.3818, 0.5704, 0.6949], ["O", 0.1632, 0.8898, 0.9671], ["O", 0.1176, 0.9371, 0.7251], ["O", 0.5554, 0.8005, 0.6757], ["Sm", 0.4981, 0.8263, 0.6335], ["O", 0.1803, 0.2322, 0.7977], ["O", 0.0746, 0.5807, 0.8317], ["O", 0.07, 0.3755, 0.7592], ["O", 0.883, 0.2008, 0.6074], ["O", 0.7726, 0.6536, 0.8147], ["O", 0.686, 0.7685, 0.9093], ["O", 0.8248, 0.6701, 0.6125], ["O", 0.6486, 0.3356, 0.6094], ["Sm", 0.2402, 0.9069, 0.6908], ["O", 0.2874, 0.3598, 0.9099], ["O", 0.9259, 0.8583, 0.8641], ["Sm", 0.7629, 0.6407, 0.8574], ["O", 0.3191, 0.3054, 0.7271], ["O", 0.9281, 0.9545, 0.6634], ["O", 0.3241, 0.1901, 0.6076], ["Sm", 0.4509, 0.2778, 0.8842], ["O", 0.4765, 0.9685, 0.9603], ["Ba", 0.7754, 0.2611, 0.8785], ["O", 0.468, 0.2447, 0.7984], ["O", 0.0365, 0.5441, 0.9572], ["Ba", 0.8402, 0.1369, 0.7614], ["O", 0.3245, 0.0939, 0.9134], ["O", 0.707, 0.3331, 0.9635], ["O", 0.0521, 0.7294, 0.6688], ["O", 0.7061, 0.0987, 0.6537], ["O", 0.1599, 0.5079, 0.6699], ["Sm", 0.1406, 0.9556, 0.8833], ["Sm", 0.6392, 0.5011, 0.6343], ["Sm", 0.153, 0.6478, 0.6392], ["O", 0.8282, 0.659, 0.9601], ["O", 0.864, 0.5423, 0.8833], ["Sm", 0.2247, 0.7847, 0.942], ["O", 0.6309, 0.3362, 0.9125], ["O", 0.5044, 0.9986, 0.6086], ["O", 0.0172, 0.0418, 0.9083], ["O", 0.1658, 0.8444, 0.6115], ["O", 0.0042, 0.0262, 0.9648], ["O", 0.278, 0.0827, 0.6677], ["Ba", 0.4909, 0.2842, 0.695], ["O", 0.4233, 0.9136, 0.8006], ["O", 0.2435, 0.1738, 0.8592], ["Sm", 0.1929, 0.1652, 0.9399], ["O", 0.0034, 0.0051, 0.6092], ["Sm", 0.1247, 0.274, 0.8765], ["Sm", 0.4453, 0.6092, 0.8744], ["O", 0.2025, 0.8444, 0.8551], ["Sm", 0.2067, 0.486, 0.9322], ["Ba", 0.3319, 0.0588, 0.759], ["O", 0.8531, 0.9132, 0.7721], ["Ba", 0.7224, 0.4573, 0.7841], ["Sm", 0.9883, 0.837, 0.6367], ["Ba", 0.6093, 0.7561, 0.7999], ["Sm", 0.3508, 0.0363, 0.6282], ["O", 0.4651, 0.4488, 0.664], ["Sm", 0.8372, 0.0205, 0.6319], ["O", 0.8533, 0.5935, 0.7418], ["O", 0.531, 0.4763, 0.8613], ["Ba", 0.0221, 0.3576, 0.8133], ["O", 0.4462, 0.0202, 0.7136], ["O", 0.2676, 0.4532, 0.8502], ["Sm", 0.956, 0.8073, 0.754], ["O", 0.0574, 0.4246, 0.8975], ["O", 0.7526, 0.2431, 0.8019], ["O", 0.3424, 0.8595, 0.6563], ["O", 0.6719, 0.0227, 0.9056], ["Sm", 0.3688, 0.3469, 0.823], ["O", 0.0853, 0.7644, 0.9102], ["Sm", 0.7948, 0.3068, 0.6325], ["Sm", 0.087, 0.6233, 0.8757], ["Sm", 0.7907, 0.9472, 0.8785], ["Sm", 0.2082, 0.7848, 0.8146], ["Sm", 0.5533, 0.8414, 0.9312], ["O", 0.3402, 0.6713, 0.9611], ["Sm", 0.6214, 0.0043, 0.6924], ["O", 0.5432, 0.1933, 0.8579], ["O", 0.1134, 0.8636, 0.7862], ["O", 0.676, 0.8495, 0.6096], ["Sm", 0.2585, 0.3707, 0.763], ["O", 0.4299, 0.5075, 0.7902], ["O", 0.3755, 0.2075, 0.9657], ["Ba", 0.053, 0.1131, 0.7009], ["O", 0.321, 0.6534, 0.6116], ["O", 0.6966, 0.8527, 0.9633], ["O", 0.8133, 0.1068, 0.7136], ["O", 0.7396, 0.4119, 0.6652], ["Ba", 0.2635, 0.3644, 0.6292], ["O", 0.9874, 0.4923, 0.6122], ["Sm", 0.8674, 0.8538, 0.9387], ["O", 0.3482, 0.6877, 0.9067], ["O", 0.4915, 0.5068, 0.6074], ["Sm", 0.8324, 0.5038, 0.9324]]}, "structure_after_r2scan": {"lattice_angstrom": [[9.567, 5.524, 0.0], [-9.567, 5.524, 0.0], [0.0, 0.0, 49.088]], "sites_fractional": [["Ga", 0.9955, 0.5015, 0.5734], ["Ga", 0.17, 0.837, 0.5737], ["Ga", 0.9964, 0.0019, 0.5721], ["Ga", 0.1634, 0.333, 0.5623], ["Ga", 0.3233, 0.6588, 0.5714], ["Ga", 0.3349, 0.1674, 0.5711], ["Ga", 0.4971, 0.4996, 0.5714], ["Ga", 0.6679, 0.8303, 0.5707], ["Ga", 0.5011, 0.9912, 0.5698], ["Ga", 0.6604, 0.3332, 0.5719], ["Ga", 0.8334, 0.6683, 0.574], ["Ga", 0.8332, 0.1668, 0.572], ["N", 0.1614, 0.6671, 0.559], ["N", 0.3352, 0.9994, 0.5584], ["N", 0.1653, 0.1656, 0.5578], ["N", 0.3312, 0.4991, 0.5569], ["N", 0.4961, 0.8215, 0.5576], ["N", 0.4976, 0.3342, 0.5577], ["N", 0.6676, 0.6641, 0.5584], ["N", 0.831, 0.0011, 0.5579], ["N", 0.6659, 0.1671, 0.5591], ["N", 0.8297, 0.5001, 0.5593], ["N", 0.0011, 0.8353, 0.5599], ["N", 0.9972, 0.3361, 0.5581], ["Ga", 0.1657, 0.6672, 0.5194], ["Ga", 0.333, 0.9991, 0.519], ["Ga", 0.1665, 0.1639, 0.5178], ["Ga", 0.3359, 0.5026, 0.5174], ["Ga", 0.4998, 0.8315, 0.5185], ["Ga", 0.5002, 0.3336, 0.5187], ["Ga", 0.6678, 0.6665, 0.5191], ["Ga", 0.8329, 0.0001, 0.5187], ["Ga", 0.6664, 0.1672, 0.5192], ["Ga", 0.8325, 0.5007, 0.5196], ["Ga", 0.0, 0.8327, 0.5198], ["Ga", 0.9968, 0.3341, 0.518], ["N", 0.0, 0.5, 0.5056], ["N", 0.1667, 0.8333, 0.5056], ["N", 0.0, 0.0, 0.5056], ["N", 0.1667, 0.3333, 0.5056], ["N", 0.3333, 0.6667, 0.5056], ["N", 0.3333, 0.1667, 0.5056], ["N", 0.5, 0.5, 0.5056], ["N", 0.6667, 0.8333, 0.5056], ["N", 0.5, 0.0, 0.5056], ["N", 0.6667, 0.3333, 0.5056], ["N", 0.8333, 0.6667, 0.5056], ["N", 0.8333, 0.1667, 0.5056], ["Ga", 0.0, 0.5, 0.4658], ["Ga", 0.1667, 0.8333, 0.4658], ["Ga", 0.0, 0.0, 0.4658], ["Ga", 0.1667, 0.3333, 0.4658], ["Ga", 0.3333, 0.6667, 0.4658], ["Ga", 0.3333, 0.1667, 0.4658], ["Ga", 0.5, 0.5, 0.4658], ["Ga", 0.6667, 0.8333, 0.4658], ["Ga", 0.5, 0.0, 0.4658], ["Ga", 0.6667, 0.3333, 0.4658], ["Ga", 0.8333, 0.6667, 0.4658], ["Ga", 0.8333, 0.1667, 0.4658], ["N", 0.1667, 0.6667, 0.4527], ["N", 0.3333, 1.0, 0.4527], ["N", 0.1667, 0.1667, 0.4527], ["N", 0.3333, 0.5, 0.4527], ["N", 0.5, 0.8333, 0.4527], ["N", 0.5, 0.3333, 0.4527], ["N", 0.6667, 0.6667, 0.4527], ["N", 0.8333, 1.0, 0.4527], ["N", 0.6667, 0.1667, 0.4527], ["N", 0.8333, 0.5, 0.4527], ["N", 0.0, 0.8333, 0.4527], ["N", 1.0, 0.3333, 0.4527], ["Ga", 0.1667, 0.6667, 0.4128], ["Ga", 0.3333, 1.0, 0.4128], ["Ga", 0.1667, 0.1667, 0.4128], ["Ga", 0.3333, 0.5, 0.4128], ["Ga", 0.5, 0.8333, 0.4128], ["Ga", 0.5, 0.3333, 0.4128], ["Ga", 0.6667, 0.6667, 0.4128], ["Ga", 0.8333, 1.0, 0.4128], ["Ga", 0.6667, 0.1667, 0.4128], ["Ga", 0.8333, 0.5, 0.4128], ["Ga", 0.0, 0.8333, 0.4128], ["Ga", 1.0, 0.3333, 0.4128], ["N", 0.0, 0.5, 0.3998], ["N", 0.1667, 0.8333, 0.3998], ["N", 0.0, 0.0, 0.3998], ["N", 0.1667, 0.3333, 0.3998], ["N", 0.3333, 0.6667, 0.3998], ["N", 0.3333, 0.1667, 0.3998], ["N", 0.5, 0.5, 0.3998], ["N", 0.6667, 0.8333, 0.3998], ["N", 0.5, 0.0, 0.3998], ["N", 0.6667, 0.3333, 0.3998], ["N", 0.8333, 0.6667, 0.3998], ["N", 0.8333, 0.1667, 0.3998], ["Ga", 0.0, 0.5, 0.3599], ["Ga", 0.1667, 0.8333, 0.3599], ["Ga", 0.0, 0.0, 0.3599], ["Ga", 0.1667, 0.3333, 0.3599], ["Ga", 0.3333, 0.6667, 0.3599], ["Ga", 0.3333, 0.1667, 0.3599], ["Ga", 0.5, 0.5, 0.3599], ["Ga", 0.6667, 0.8333, 0.3599], ["Ga", 0.5, 0.0, 0.3599], ["Ga", 0.6667, 0.3333, 0.3599], ["Ga", 0.8333, 0.6667, 0.3599], ["Ga", 0.8333, 0.1667, 0.3599], ["N", 0.1667, 0.6667, 0.3469], ["N", 0.3333, 1.0, 0.3469], ["N", 0.1667, 0.1667, 0.3469], ["N", 0.3333, 0.5, 0.3469], ["N", 0.5, 0.8333, 0.3469], ["N", 0.5, 0.3333, 0.3469], ["N", 0.6667, 0.6667, 0.3469], ["N", 0.8333, 1.0, 0.3469], ["N", 0.6667, 0.1667, 0.3469], ["N", 0.8333, 0.5, 0.3469], ["N", 0.0, 0.8333, 0.3469], ["N", 1.0, 0.3333, 0.3469], ["H", 0.3333, 1.0, 0.3261], ["H", 0.1667, 0.1667, 0.3261], ["H", 0.3333, 0.5, 0.3261], ["H", 0.5, 0.8333, 0.3261], ["H", 0.6667, 0.6667, 0.3261], ["H", 0.6667, 0.1667, 0.3261], ["H", 0.8333, 0.5, 0.3261], ["H", 0.0, 0.8333, 0.3261], ["H", 1.0, 0.3333, 0.3261], ["Ga", 0.0074, 0.5115, 0.9969], ["Ga", 0.1662, 0.8475, 0.0016], ["Ga", 0.9992, 0.9986, 0.0005], ["Ga", 0.1669, 0.3281, 0.0007], ["Ga", 0.3355, 0.6688, 0.999], ["Ga", 0.3444, 0.1695, 0.0003], ["Ga", 0.502, 0.4998, 0.0065], ["Ga", 0.6696, 0.8342, 0.9997], ["Ga", 0.4937, 0.9898, 0.9996], ["Ga", 0.6765, 0.3345, 0.9979], ["Ga", 0.8342, 0.6629, 0.9977], ["Ga", 0.8342, 0.1685, 0.0058], ["N", 0.1713, 0.6756, 0.0123], ["N", 0.3395, 0.0041, 0.0146], ["N", 0.1718, 0.1641, 0.0134], ["N", 0.3333, 0.4994, 0.0132], ["N", 0.5025, 0.8299, 0.0134], ["N", 0.5117, 0.3379, 0.0136], ["N", 0.6702, 0.6671, 0.0129], ["N", 0.8335, 0.0017, 0.0141], ["N", 0.6629, 0.1614, 0.0127], ["N", 0.8389, 0.5009, 0.0123], ["N", 0.9918, 0.8298, 0.014], ["N", 0.002, 0.3392, 0.0122], ["Ga", 0.167, 0.668, 0.0521], ["Ga", 0.3342, 0.0003, 0.0534], ["Ga", 0.1674, 0.1656, 0.0527], ["Ga", 0.3323, 0.5007, 0.0534], ["Ga", 0.5001, 0.8331, 0.0526], ["Ga", 0.5017, 0.3324, 0.0534], ["Ga", 0.6696, 0.6685, 0.0531], ["Ga", 0.8333, 0.9991, 0.0536], ["Ga", 0.6641, 0.1656, 0.0529], ["Ga", 0.8345, 0.5007, 0.0519], ["Ga", 0.9984, 0.8322, 0.053], ["Ga", 0.0013, 0.3363, 0.0529], ["N", 0.0, 0.5, 0.0659], ["N", 0.1667, 0.8333, 0.0659], ["N", 0.0, 0.0, 0.0659], ["N", 0.1667, 0.3333, 0.0659], ["N", 0.3333, 0.6667, 0.0659], ["N", 0.3333, 0.1667, 0.0659], ["N", 0.5, 0.5, 0.0659], ["N", 0.6667, 0.8333, 0.0659], ["N", 0.5, 0.0, 0.0659], ["N", 0.6667, 0.3333, 0.0659], ["N", 0.8333, 0.6667, 0.0659], ["N", 0.8333, 0.1667, 0.0659], ["Ga", 0.0, 0.5, 0.1058], ["Ga", 0.1667, 0.8333, 0.1058], ["Ga", 0.0, 0.0, 0.1058], ["Ga", 0.1667, 0.3333, 0.1058], ["Ga", 0.3333, 0.6667, 0.1058], ["Ga", 0.3333, 0.1667, 0.1058], ["Ga", 0.5, 0.5, 0.1058], ["Ga", 0.6667, 0.8333, 0.1058], ["Ga", 0.5, 0.0, 0.1058], ["Ga", 0.6667, 0.3333, 0.1058], ["Ga", 0.8333, 0.6667, 0.1058], ["Ga", 0.8333, 0.1667, 0.1058], ["N", 0.1667, 0.6667, 0.1189], ["N", 0.3333, 1.0, 0.1189], ["N", 0.1667, 0.1667, 0.1189], ["N", 0.3333, 0.5, 0.1189], ["N", 0.5, 0.8333, 0.1189], ["N", 0.5, 0.3333, 0.1189], ["N", 0.6667, 0.6667, 0.1189], ["N", 0.8333, 1.0, 0.1189], ["N", 0.6667, 0.1667, 0.1189], ["N", 0.8333, 0.5, 0.1189], ["N", 0.0, 0.8333, 0.1189], ["N", 1.0, 0.3333, 0.1189], ["Ga", 0.1667, 0.6667, 0.1587], ["Ga", 0.3333, 1.0, 0.1587], ["Ga", 0.1667, 0.1667, 0.1587], ["Ga", 0.3333, 0.5, 0.1587], ["Ga", 0.5, 0.8333, 0.1587], ["Ga", 0.5, 0.3333, 0.1587], ["Ga", 0.6667, 0.6667, 0.1587], ["Ga", 0.8333, 1.0, 0.1587], ["Ga", 0.6667, 0.1667, 0.1587], ["Ga", 0.8333, 0.5, 0.1587], ["Ga", 0.0, 0.8333, 0.1587], ["Ga", 1.0, 0.3333, 0.1587], ["N", 0.0, 0.5, 0.1718], ["N", 0.1667, 0.8333, 0.1718], ["N", 0.0, 0.0, 0.1718], ["N", 0.1667, 0.3333, 0.1718], ["N", 0.3333, 0.6667, 0.1718], ["N", 0.3333, 0.1667, 0.1718], ["N", 0.5, 0.5, 0.1718], ["N", 0.6667, 0.8333, 0.1718], ["N", 0.5, 0.0, 0.1718], ["N", 0.6667, 0.3333, 0.1718], ["N", 0.8333, 0.6667, 0.1718], ["N", 0.8333, 0.1667, 0.1718], ["Ga", 0.0, 0.5, 0.2116], ["Ga", 0.1667, 0.8333, 0.2116], ["Ga", 0.0, 0.0, 0.2116], ["Ga", 0.1667, 0.3333, 0.2116], ["Ga", 0.3333, 0.6667, 0.2116], ["Ga", 0.3333, 0.1667, 0.2116], ["Ga", 0.5, 0.5, 0.2116], ["Ga", 0.6667, 0.8333, 0.2116], ["Ga", 0.5, 0.0, 0.2116], ["Ga", 0.6667, 0.3333, 0.2116], ["Ga", 0.8333, 0.6667, 0.2116], ["Ga", 0.8333, 0.1667, 0.2116], ["N", 0.1667, 0.6667, 0.2247], ["N", 0.3333, 1.0, 0.2247], ["N", 0.1667, 0.1667, 0.2247], ["N", 0.3333, 0.5, 0.2247], ["N", 0.5, 0.8333, 0.2247], ["N", 0.5, 0.3333, 0.2247], ["N", 0.6667, 0.6667, 0.2247], ["N", 0.8333, 1.0, 0.2247], ["N", 0.6667, 0.1667, 0.2247], ["N", 0.8333, 0.5, 0.2247], ["N", 0.0, 0.8333, 0.2247], ["N", 1.0, 0.3333, 0.2247], ["H", 0.3333, 1.0, 0.2455], ["H", 0.1667, 0.1667, 0.2455], ["H", 0.3333, 0.5, 0.2455], ["H", 0.5, 0.8333, 0.2455], ["H", 0.6667, 0.6667, 0.2455], ["H", 0.6667, 0.1667, 0.2455], ["H", 0.8333, 0.5, 0.2455], ["H", 0.0, 0.8333, 0.2455], ["H", 1.0, 0.3333, 0.2455], ["O", 0.58, 0.7994, 0.8488], ["Sm", 0.531, 0.0957, 0.8174], ["Sm", 0.5268, 0.1488, 0.9374], ["O", 0.1625, 0.3148, 0.9644], ["Ba", 0.919, 0.4776, 0.7025], ["Ba", 0.9722, 0.9744, 0.8132], ["O", 0.895, 0.1493, 0.8553], ["Ba", 0.3715, 0.5675, 0.6934], ["O", 0.1635, 0.9081, 0.967], ["O", 0.0986, 0.9467, 0.7245], ["O", 0.6087, 0.8182, 0.6687], ["Sm", 0.4825, 0.7696, 0.6298], ["O", 0.1972, 0.1782, 0.7927], ["O", 0.0098, 0.5457, 0.8256], ["O", 0.0243, 0.315, 0.761], ["O", 0.8557, 0.1862, 0.6089], ["O", 0.7207, 0.6217, 0.8151], ["O", 0.6544, 0.7523, 0.9055], ["O", 0.8369, 0.6799, 0.6118], ["O", 0.6421, 0.3358, 0.6097], ["Sm", 0.2239, 0.9039, 0.6919], ["O", 0.2693, 0.3449, 0.9116], ["O", 0.895, 0.8576, 0.8612], ["Sm", 0.7345, 0.6294, 0.8589], ["O", 0.3158, 0.3465, 0.7223], ["O", 0.9639, 0.9993, 0.6629], ["O", 0.3287, 0.1658, 0.6077], ["Sm", 0.4235, 0.2861, 0.8876], ["O", 0.4663, 0.9539, 0.9626], ["Ba", 0.7438, 0.266, 0.8716], ["O", 0.4947, 0.2392, 0.7923], ["O", 0.0385, 0.5488, 0.9596], ["Ba", 0.7817, 0.1112, 0.7583], ["O", 0.3077, 0.0684, 0.9117], ["O", 0.7128, 0.3179, 0.9623], ["O", 0.0422, 0.7248, 0.6687], ["O", 0.6373, 0.1064, 0.6521], ["O", 0.1316, 0.4791, 0.6709], ["Sm", 0.118, 0.945, 0.8803], ["Sm", 0.64, 0.5176, 0.6354], ["Sm", 0.1422, 0.6366, 0.6398], ["O", 0.8256, 0.6462, 0.9603], ["O", 0.8446, 0.5276, 0.8781], ["Sm", 0.2042, 0.7815, 0.9402], ["O", 0.6231, 0.3336, 0.9095], ["O", 0.4989, 0.951, 0.6057], ["O", 0.0034, 0.0374, 0.9075], ["O", 0.1841, 0.849, 0.6116], ["O", 0.9771, 0.0069, 0.9645], ["O", 0.2886, 0.0862, 0.6667], ["Ba", 0.4882, 0.2897, 0.6966], ["O", 0.389, 0.8971, 0.7945], ["O", 0.2137, 0.173, 0.8582], ["Sm", 0.183, 0.14, 0.9427], ["O", 0.9953, 0.0212, 0.6086], ["Sm", 0.0887, 0.2558, 0.8806], ["Sm", 0.4117, 0.6206, 0.8724], ["O", 0.1773, 0.8199, 0.8521], ["Sm", 0.1829, 0.4738, 0.935], ["Ba", 0.307, 0.042, 0.7608], ["O", 0.8072, 0.8944, 0.7692], ["Ba", 0.7707, 0.456, 0.7897], ["Sm", 0.0108, 0.8611, 0.6351], ["Ba", 0.5728, 0.727, 0.7983], ["Sm", 0.4063, 0.0474, 0.6315], ["O", 0.4533, 0.4488, 0.6641], ["Sm", 0.8088, 0.0055, 0.6357], ["O", 0.8447, 0.5704, 0.7424], ["O", 0.4916, 0.4789, 0.8612], ["Ba", 0.0222, 0.3362, 0.8146], ["O", 0.4287, 0.0088, 0.7162], ["O", 0.1915, 0.4741, 0.859], ["Sm", 0.9203, 0.794, 0.7494], ["O", 0.9948, 0.4113, 0.9062], ["O", 0.7494, 0.2095, 0.8061], ["O", 0.3516, 0.838, 0.6599], ["O", 0.6287, 0.0227, 0.9077], ["Sm", 0.3823, 0.3114, 0.8215], ["O", 0.0384, 0.7454, 0.9107], ["Sm", 0.7951, 0.3187, 0.6349], ["Sm", 0.0715, 0.5978, 0.8722], ["Sm", 0.7523, 0.9455, 0.8768], ["Sm", 0.1696, 0.756, 0.8099], ["Sm", 0.5274, 0.8234, 0.9332], ["O", 0.3331, 0.6621, 0.9619], ["Sm", 0.5909, 0.9903, 0.6897], ["O", 0.5017, 0.2183, 0.8506], ["O", 0.0652, 0.8383, 0.7845], ["O", 0.6804, 0.8298, 0.608], ["Sm", 0.2345, 0.3457, 0.7632], ["O", 0.3659, 0.4825, 0.7967], ["O", 0.3887, 0.2024, 0.9645], ["Ba", 0.0414, 0.1402, 0.7034], ["O", 0.2889, 0.6192, 0.6081], ["O", 0.6807, 0.828, 0.963], ["O", 0.7987, 0.1348, 0.7079], ["O", 0.7251, 0.4204, 0.6673], ["Ba", 0.2414, 0.3012, 0.6323], ["O", 0.9767, 0.4927, 0.6104], ["Sm", 0.8524, 0.8321, 0.9361], ["O", 0.3108, 0.6851, 0.9073], ["O", 0.4738, 0.5003, 0.6078], ["Sm", 0.8446, 0.491, 0.9293]]}, "definitions": "The barrier for holes is the channel's valence edge less the insulator's, and that for electrons is the insulator's conduction edge less the channel's. By our own rule, the glass's valence edge passes over one filled level for every 20 anions, which in oxides usually puts it 0.2 to 0.7 eV under the highest, and with nitrogen can put it further. Its conduction edge passes over up to as many empty levels that are spread over fewer than ten atoms.", "run_times": ["r²SCAN and HSE06 on the channel's crystal in our DFT code (4 atoms): 11 s on 16 vCPUs (Intel Xeon).", "melt, quench and vibrations of the glass with PET-MAD, 6 runs (94 atoms): 1,193 to 1,741 s each on 4 vCPUs (AMD EPYC, Intel Xeon).", "r²SCAN relaxation of the glass in our DFT code, 6 runs (94 atoms): 226 to 768 s each on 16 vCPUs (AMD EPYC, Intel Xeon).", "levels of the glass in our DFT code, once with HSE06 and twice with dielectric-dependent PBE0, 6 runs (94 atoms): 288 to 806 s each on 16 vCPUs (AMD EPYC, Intel Xeon).", "melt and quench of the insulator on the channel with PET-MAD, 10 runs (271 atoms): 1,012 to 1,721 s each on 16 vCPUs (AMD EPYC).", "r²SCAN relaxation of the stack in our DFT code, 10 runs (361 atoms): 541 to 1,032 s each on 16 vCPUs (AMD EPYC)."]}